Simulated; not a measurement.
{"formula": "CsAlF4", "space_group": "P-62m", "property": "orbital make-up of the electronic states", "method": {"name": "r²SCAN, with Löwdin's projections of the states", "program": "our DFT code", "known_error": "In our tests on 61 crystals, our DFT code and VASP agreed within 0.05 eV on a centre and 1 point on a share nine times in ten, but another choice of orbitals often changes a share by 10 to 60% of itself, and typically moves a centre by 0.1 eV, or by 0.3 for an early metal's d and 0.7 for a metal's p."}, "notes": ["Our DFT code projects the states on free atoms' orbitals, made orthogonal by Löwdin's method, and our own script averages over energy, so counts and shares are approximate.", "A shell's centre is the mean energy of the middle 80% of its filled states, over all its element's atoms, and its marks are the means around their 10% and 90% points. Its count includes its share of the bonds, so a formally empty shell has one too.", "What a shell has below the lowest energy that is counted, as in the 2s bands of N, O and F, is left out, so its count can be short.", "Energies are from the valence-band top, and states are counted down to −12 eV, or −17 for Cs 5p. A shell may have gaps between its marks, so its centre is a mean and needn't be a level. Weight in a distant band can pull a mark far out, and the centre too.", "The shares of the highest filled and the lowest empty state are means over any states that are degenerate with them. Those within 0.3 eV can differ, since a flatter band nearby can outweigh that state.", "The empty d shell of Cs isn't projected on, so the other atoms' shares take in part of that weight.", "These states are calculated without spin–orbit coupling, which would split Cs 5p.", "The remaining notes are on the crystal's structure and ground state.", "The gap of a halide in r²SCAN is typically 25 to 35% too narrow, by our tests."], "caution": "Some of these results are doubtful; see the notes after them.", "values": {"filled_shells": {"Cs 5p": {"electrons_per_atom": 5.9, "centre_eV": -4.1, "lower_mark_eV": -4.7, "upper_mark_eV": -2.6}, "Al 3p": {"electrons_per_atom": 0.5, "centre_eV": -3.53, "lower_mark_eV": -5.1, "upper_mark_eV": -1.4}, "F 2p": {"electrons_per_atom": 5.7, "centre_eV": -1.61, "lower_mark_eV": -4.3, "upper_mark_eV": -0.2}}, "shares_within_0.3_eV_of_the_valence_band_top_percent": {"F 2p": 97, "the rest": 3}, "shares_within_0.3_eV_of_the_conduction_band_bottom_percent": {"F 2p": 1, "the rest": 99}, "shares_of_the_highest_filled_state_percent": {"F 2p": 95, "the rest": 5}, "shares_of_the_lowest_empty_state_percent": {"the rest": 100}}, "structure": {"cell": {"a": 9.467, "c": 3.717}, "sites": [["Cs", "3f", 0.4305, 0, 0], ["Al", "3g", 0.7828, 0, 0.5], ["F", "3f", 0.7908, 0, 0], ["F", "3g", 0.1546, 0, 0.5], ["F", "6k", 0.1572, 0.7357, 0.5]], "relaxed_in": "r²SCAN", "starting_structure": "a measured one from the Crystallography Open Database"}, "ground_state": {"method": "r²SCAN", "program": "our DFT code", "energy_above_hull_meV_per_atom": 0, "magnetic_order": "none"}, "notes_on_the_results": {"notes": ["The highest energy at which Cs 5p holds most of the states is −3.64 eV, with no empty range between that and the next filled states.", "The rest of the states lies in shells that aren't named, such as most elements' outer s, or in no orbital, as between the atoms. At the conduction-band bottom it is so large that the named shells are a poor description. Most metals' empty p shells aren't projected on, so their neighbours' counts and shares take in part of that weight."]}, "run_times": {"this_property": ["Our DFT code, r²SCAN single point with density of states (18 atoms, 63 k-points, 735-point k-mesh for the density of states): 17 s on 16 vCPUs (AMD EPYC)."]}}